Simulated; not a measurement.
{"formula": "Ba2PdGa3", "space_group": "Fmmm", "property": "relaxed structure and formation energy", "method": {"name": "r²SCAN", "program": "dft", "known_error": "On alloys and other crystals with few anions or none in our tests, it missed measured formation enthalpies by 0.05 eV per atom and volumes by 1.5% on average. Its competing phases and elements may have used any of our builds. Put on one zero, their energies agreed within 0.13 meV per atom in nine of ten, but about one magnetic run in fifty ended in another state."}, "notes": ["A learned potential took the relaxation's first steps, and DFT finished it. No distortion of lower symmetry was looked for, except any that an order of spins or orbitals brings, so the crystal may be unstable against one.", "The hull is built from a list of measured and predicted phases of these elements, in the same method. Most of those were relaxed by a learned potential and then loosely by DFT, which in a few left the potential's cell as it was.", "In our tests the cohesive energies of 22 transition metals missed by 0.4 eV per atom on average, and a compound carries its elements' errors in proportion.", "The states at the Fermi level are averaged over about 0.1 eV.", "A label such as Ba1 counts that element's sites, in the structure's order.", "The formation energy is relative to bcc Ba, fcc Pd (ferromagnetic in r²SCAN, unlike the real metal; the moments lower that metal by about 10 meV per Pd atom) and α-Ga.", "Our list of phases has no other structure of this formula, so none was compared."], "values": {"formation_energy_eV_per_atom": -0.579, "energy_above_hull_meV_per_atom": 62, "cohesive_energy_eV_per_atom": 3.36, "band_gap_eV": 0.0, "states_at_fermi_level_per_eV_per_atom": 0.57, "unenhanced_sommerfeld_coefficient_mJ_per_K2_per_mol_of_atoms": 1.34, "density_g_per_cm3": 5.81, "volume_Å3_per_atom": 28.12, "magnetic_order": "none", "dimensions_of_bonding": 3, "is_polar": false, "nearest_neighbours_Å": {"Ga–Ga": 2.51, "Pd–Ga": 2.55, "Ba–Pd": 3.41, "Ba–Ga": 3.48}, "neighbours": {"Ba1": "8 Ga (4 at 3.55 and 4 at 3.58 Å) and 4 Pd at 3.58 Å", "Ba2": "2 Pd at 3.41 Å and 10 Ga (4 at 3.48, 4 at 3.69 and 2 at 3.70 Å)", "Pd": "3 Ga (1 at 2.55 and 2 at 2.59 Å) and 6 Ba (2 at 3.41 and 4 at 3.58 Å)", "Ga1": "2 Ga at 2.51 Å, 1 Pd at 2.55 Å and 6 Ba (4 at 3.58 and 2 at 3.70 Å)", "Ga2": "2 Ga at 2.51 and 2.55 Å, 1 Pd at 2.59 Å and 6 Ba (2 at 3.48, 2 at 3.55 and 2 at 3.69 Å)"}, "lowest_mixture_of_other_formulas": [{"formula": "BaGa2", "space_group": "P6/mmm", "share_of_atoms": 0.5, "formation_energy_eV_per_atom": -0.577, "structure_is_from": "the Materials Project"}, {"formula": "BaPdGa", "space_group": "P2_13", "share_of_atoms": 0.5, "formation_energy_eV_per_atom": -0.705, "structure_is_from": "Alexandria"}], "energy_above_that_mixture_meV_per_atom": 62}, "structure": {"cell": {"a": 8.884, "b": 10.007, "c": 15.184}, "sites": [["Ba", "8f", 0.25, 0.25, 0.25], ["Ba", "8h", 0, 0.2309, 0], ["Pd", "8i", 0, 0, 0.1654], ["Ga", "8i", 0, 0, 0.3333], ["Ga", "16n", 0.2442, 0, 0.4161]], "relaxed_in": "r²SCAN", "before_relaxation": {"source": "a calculated one from the Alexandria database", "space_group": "Fmmm", "cell": {"a": 8.969, "b": 10.042, "c": 15.333}, "sites": [["Ba", "8f", 0.25, 0.25, 0.25], ["Ba", "8h", 0, 0.2331, 0], ["Pd", "8i", 0, 0, 0.1659], ["Ga", "8i", 0, 0, 0.3333], ["Ga", "16n", 0.2464, 0, 0.4157]]}}, "notes_on_the_results": {"notes": ["No moments survive from a start with parallel spins."]}, "run_times": {"relaxation_and_ground_state": ["The learned potential PET-MAD, first guess at the structure, which DFT may not use (12 atoms): 13 s on 4 vCPUs (Intel Xeon).", "r²SCAN single point, 3 runs (12 atoms): from 7 s (96 k-points, light settings) to 39 s (96 k-points, spin-polarised, light settings) on 4 vCPUs, summing to 57 s.", "r²SCAN single point (12 atoms, 288 k-points): 14 s on 16 vCPUs (Intel Xeon).", "r²SCAN relaxation (12 atoms, 128 k-points, 4 steps): 12 s on 16 vCPUs (Intel Xeon).", "r²SCAN single point with band energies (12 atoms, 147 k-points, bands at 137 k-points): 14 s on 16 vCPUs (AMD EPYC).", "Together these used 15 vCPU-minutes."]}}